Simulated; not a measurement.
{"fragment": "SiH3F", "formula": "SiH3F", "face": "tetragonal MoSi₂(110)", "about": "Part of a network of reactions for the thermal atomic layer deposition of MoSi2 on itself. The slab was cut from the crystal at rev-vdW-DF2's lattice (a = 3.215, c = 7.867 Å), and is 6.8 Å thick, with its lowest 50% of atoms held and Mo and Si outermost. In rev-vdW-DF2 its surface energy is 8% above that of the lowest face that was tried, (112), at chemical potentials midway between those of the film's equilibria with its two neighbouring solids. In rev-vdW-DF2's tests of this slab with Cl, CO and an adatom, a finer k-mesh than the energies' moved an energy of adsorption by up to 0.005 eV (0.2%), a wider cell (where the site was the same) by 0.007 eV (0.3%), and more held layers by 0.04 eV (2.1%), where the percentages are of those energies' mean size. The film is taken to be this form of the crystal, though it may grow in another, or be amorphous.", "method": "Plane-wave PAW DFT. rev-vdW-DF2 made the structures and vibrations, from starts that learned potentials proposed, and r²SCAN+rVV10, optB88-vdW and RPBE are single points on those structures. optB88-vdW is close kin to rev-vdW-DF2, so their agreement shows little, and RPBE has no dispersion, so it binds large fragments too weakly. A star marks what is adsorbed. Each fragment is alone in its cell on a clean face, where a film that grows is crowded and rough. Energies are electronic, with no zero-point energy unless they say so. The slab is Mo28Si56, with its lowest 42 atoms held, in a cell of 1.25 nm² by 22.5 Å, with a dipole correction. Its k-mesh is 2×2 shifted for structures and 3×3 for energies, which are extrapolated from a Gaussian smearing of 0.2 eV. Each energy had a search for lower electronic states. rev-vdW-DF2's also tested for a magnet, and the other methods have spin only where it found one. Free molecules and solids were relaxed in rev-vdW-DF2 too, in cells and meshes of their own, and each method has one cutoff for them and the slab. Atoms count as bonded within 1.22 times the sum of their covalent radii plus 0.1 Å, and hollows of different stacking aren't told apart. Wavenumbers are with the slab held still, so by the reduced mass the stretch of a bond to one of its atoms is too low, by up to about half where that atom is much the lighter.", "search": "The learned potential PET-MAD relaxed 40 starts, which were made by bringing the free molecule down onto the face, and as that could put its centre on the slab, 24 more that were docked. It then tried 16 changes to the lowest. Another learned potential relaxed 96 more starts. DFT relaxed 5 of the proposed structures.", "known_errors": ["Against 9 binding energies of H, O and small molecules on Ru, Rh and Ir, derived from measurements, the mean absolute error was 0.33 eV (29% of the mean size) in rev-vdW-DF2, 0.49 (43%) in r²SCAN+rVV10, 0.33 (29%) in optB88-vdW and 0.29 (25%) in RPBE. In rev-vdW-DF2, all of them were too strong. RPBE's error is mostly that of NH₃ and two alkanes, which it binds too weakly or not at all. In rev-vdW-DF2, 7 differences between them of over 0.2 eV (0.61 on average) were 25% off, and 100% had the right sign. So rev-vdW-DF2 missed our pass mark (0.2 eV and 25%, with differences under 50% off and 85% right in sign). Trends between faces are barely tested. No measured case had a halogen, a precursor or a large ligand, or was on Mo or a compound.", "A random 75 early fragments were searched again, about three times as hard and from another seed. In rev-vdW-DF2 that found a state over 0.1 eV lower (3% of a mean formation energy) in 6 of them, by at most 0.8 eV. The larger ones among them had had about 50 to 65 starts on PET-MAD, where later ones have 112."], "first_starts_that_became_something_else_on_PET-MAD": {"SiH2F* + H*": 9}, "adsorption_energy_eV": {"reaction": "SiH3F(g) → SiH3F*", "rev-vdW-DF2": -1.35, "r²SCAN+rVV10": -1.5, "optB88-vdW": -1.21, "RPBE": -0.67, "range": "0.83 eV, 70% of their mean size (0.29 eV without RPBE)", "signs": "agree"}, "formation_energy_eV": {"reaction": "HF(g) + SiH4(g) → SiH3F* + H2(g)", "rev-vdW-DF2": -2.45, "r²SCAN+rVV10": -2.65, "optB88-vdW": -2.37, "RPBE": -1.65, "range": "1.00 eV, 44% of their mean size (0.28 eV without RPBE)", "signs": "agree"}, "desorption": {"about": "Whole, by detailed balance with an ideal gas, assuming that every collision sticks with no barrier, on 15 sites a nm². It may react sooner. The adsorbate's atoms vibrate harmonically on a rigid slab, with imaginary modes and those under 50 cm⁻¹ raised to that, which understates the entropy of what is loosely bound.", "°C": [200, 300, 400], "rev-vdW-DF2_zero_point_change_on_adsorbing_eV": -0.06, "free_energy_of_adsorption_at_10_Pa_eV": {"rev-vdW-DF2": [-0.21, 0.04, 0.28], "r²SCAN+rVV10": [-0.36, -0.11, 0.13], "optB88-vdW": [-0.07, 0.18, 0.42], "RPBE": [0.47, 0.72, 0.96]}, "log10_rate_constant_per_s": {"rev-vdW-DF2": [1.9, 4.3, 6.1], "r²SCAN+rVV10": [0.3, 3.0, 4.9], "optB88-vdW": [3.4, 5.6, 7.1], "RPBE": [9.1, 10.3, 11.1], "range": [8.8, 7.3, 6.2], "range_without_RPBE": [3.1, 2.6, 2.2]}}, "in_rev-vdW-DF2": {"bonded": "Si to 2 Mo and 2 Si; H to 1 Mo (×2)", "bonds_to_the_slab_Å": {"Si2–Si(s)": [2.46, 2.48], "Si2–Mo(s)": [2.83, 2.86], "H4–Mo(s)": [1.82], "H5–Mo(s)": [1.82]}, "own_bonds_Å": {"F1–Si2": 1.63, "Si2–H3": 1.5, "Si2–H4": 1.86, "Si2–H5": 1.86}, "bader_charge_e": -0.47, "bader_charges_e": {"F1": -0.86, "Si2": 1.89, "H3": -0.63, "H4": -0.44, "H5": -0.44}, "work_function_eV": {"clean": 4.45, "with_it": 4.86}, "d_band_centre_of_the_bonded_atoms_when_clean_eV": -0.11, "largest_move_of_a_slab_atom_Å": 0.25, "wavenumbers_cm-1": "66 102 187 188 279 495 552 598 695 773 777 796 1537 1548 2104", "poses_and_their_eV_above_it_on_the_structures_mesh": [["Si to 2 Mo and 2 Si; H to 1 Mo (×2)", 0.0], ["Si to 1 Mo and 1 Si; H to 1 Mo; H to 1 Si", 0.13], ["Si to 1 Mo and 1 Si; H to 1 Si; H to 1 Mo", 0.14], ["Si to 1 Mo; H to 1 Mo", 0.31], ["Si to 1 Mo and 2 Si; H to 1 Mo (×2)", 0.35]], "structure_Å": "F1 0.00 0.00 2.84; Si2 -1.26 0.25 1.83; H3 -2.43 0.49 2.74; H4 -0.89 2.08 1.77; H5 -1.63 -1.57 1.77; Si(s) 0.17 -0.01 -0.18; Si(s) -2.64 0.54 -0.18; Mo(s) -0.82 2.38 -0.02; Mo(s) -1.64 -1.85 -0.02"}, "run_times": ["a search for a fragment's poses with the learned potential PET-MAD (89 atoms): 473 s on 16 vCPUs (Intel Xeon).", "relaxations with a learned potential, and not DFT (89 atoms): 12 s on one shared H100.", "rev-vdW-DF2 relaxation of a slab, 6 runs (84 to 89 atoms): 23 to 327 s each on 16 vCPUs (AMD EPYC, Intel Xeon).", "rev-vdW-DF2 single point on a slab, with a search for lower electronic states, 3 runs (84 to 89 atoms): 35 to 324 s each on 16 vCPUs (AMD EPYC, Intel Xeon).", "r²SCAN+rVV10 single point on a slab, with a search for lower electronic states, 2 runs (84 to 89 atoms): 186 to 251 s each on 16 vCPUs (AMD EPYC, Intel Xeon).", "optB88-vdW single point on a slab, with a search for lower electronic states, 2 runs (84 to 89 atoms): 48 to 63 s each on 16 vCPUs (AMD EPYC, Intel Xeon).", "RPBE single point on a slab, with a search for lower electronic states, 2 runs (84 to 89 atoms): 32 to 101 s each on 16 vCPUs (AMD EPYC, Intel Xeon).", "rev-vdW-DF2 force constants of an adsorbate by finite differences in the DFT code (89 atoms): 829 s on 16 vCPUs (AMD EPYC)."]}